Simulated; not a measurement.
{"series": "one dangling bond's passivants (at H137, a dangling bond on Si, backed by three Si) in a stack of SiO₂ on Si(001), by the passivant", "what_changes": "the passivant", "about": "These values are gathered from the members' own records, and the series may have further members that aren't given here. A pair of members is compared in the methods that have both. The methods disagree on it if two put it in opposite orders, each by more than any stated margin, and it's otherwise too close to tell if one is within that margin. Signs are counted likewise. A percentage is null where the mean size is within the margin. Agreement between methods doesn't show that they're right.", "quantities": [{"quantity": "the binding energy against the free atoms or radicals, in eV, with the Fermi level at mid-gap in Si", "methods_and_checks": ["Plane-wave PAW DFT, with waves that fade out about a cutoff of 510 eV and end at 561, the one k-point (¼, ¼, ¼) and 0.01 eV of Gaussian smearing. The meta-GGA r²SCAN and the screened hybrid HSE06 each relaxed all the atoms, at a fixed lattice. The learned potential PET-MAD proposed the forms. Each defect is in its lowest held charge, and a group such as OH is whole unless a note says otherwise. A layer's band edges are calculated apart, in the same functional on a k-mesh, and lined up by the potential at its inner atoms. They are the bulk material's, and lack a thin layer's confinement, though a monolayer's are those of the lone sheet. A crystal's have r²SCAN's shift from spin–orbit coupling, which nothing else has, and a glass's lie in the tails of its bands. Against 10 measured activation energies of H₂'s reaction with dangling bonds and of the H's loss, with zero-point terms, HSE06 was 0.35 eV off on average (16% of their size). That missed our marks, but beat predicting no change between like cases. The others' mean misses were: HISS 0.36 eV (17%), r²SCAN 0.39 eV (18%). At the Si and Ge of a channel, its barriers counted from H₂ in the gas were on average 0.33 eV too low (21%), and its energies to free an H atom 0.48 eV too high (18%). Some of the measured barriers count from H₂ dissolved in the oxide, which could move that first error by 0.1 eV (6%) either way. Those are all in Si, SiGe, SiC or SiO₂, and no other material's, passivant's or step's energy was checked. r²SCAN's anharmonic X–H stretches were on average 2.6% from 12 measured ones, some of them on free surfaces. That failed our check, as it did no better between like cases than predicting no change. Against 10 measured levels of dangling bonds at Si and SiC under SiO₂, HSE06 was 0.58 eV off on average (28% of the gap). That failed our check, as it did no better between like cases than predicting no change. On Si its +1/0 levels were on average 0.31 eV too low (28%), and its 0/−1 levels 0.13 eV too high (12%). On SiC those of a C adatom over a second-layer C, which may not be the measured centre, were 2.01 eV too high (62%). Against 46 measured levels of main-group defects in bulk crystals, placed in the middle of such stacks' channels, HSE06 gave a value for 43, and was 0.13 eV off on average (7% of the gap). That missed our marks, but beat predicting no change between like cases. Against 24 measured levels of transition metals placed likewise, HSE06 was 0.18 eV off on average (13% of the gap). That passed our check. Against 9 measured levels in insulators, which are less surely assigned, HSE06 gave a value for 7, and was 0.54 eV off on average (8% of the insulator's calculated gap), mostly too low. That missed our marks, but beat predicting no change between like cases. Against 36 measured valence offsets at insulators, HSE06 was 0.73 eV off on average (36% of their size), mostly too low. That missed our marks, but beat predicting no change between like cases. HSE06's isotropic hyperfine couplings were a median of 22% from 9 measured ones. That missed our marks, but beat predicting no change between like cases. For SiO₂ on Si(001), the HSE06 barrier for holes from Si into amorphous SiO₂, as a mean over its interfaces, is 0.74 eV (17%) under the median of 4 laboratories' measurements. For SiO₂ on Si(001), the HSE06 barrier for electrons from the valence edge of Si into amorphous SiO₂, as a mean over its interfaces, is 0.49 eV (12%) under the median of 2 laboratories' measurements."], "members": [{"member": "F", "note": "The stack was built round an H atom at this site, so a larger passivant may have less room than one that was there as the insulator grew.", "HSE06": 5.54, "HISS": 5.66, "r²SCAN": 5.68}, {"member": "H", "HSE06": 3.41, "HISS": 3.48, "r²SCAN": 3.42}], "agreement": {"margin": 0.05, "all methods": {"on_each_member's_sign": {"agree": 2, "disagree": 0}, "on_each_pair's_order": {"agree": 1, "disagree": 0}}, "HISS against HSE06": {"on_each_member's_sign": {"agree": 2, "disagree": 0}, "on_each_pair's_order": {"agree": 1, "disagree": 0}, "mean_difference": 0.095, "mean_absolute_difference_as_percent_of_the_mean_size": 2.1, "mean_absolute_difference_in_changes_between_members_as_percent_of_their_mean_size": 2.3}, "r²SCAN against HSE06": {"on_each_member's_sign": {"agree": 2, "disagree": 0}, "on_each_pair's_order": {"agree": 1, "disagree": 0}, "mean_difference": 0.075, "mean_absolute_difference_as_percent_of_the_mean_size": 1.7, "mean_absolute_difference_in_changes_between_members_as_percent_of_their_mean_size": 6.1}}}, {"quantity": "the energy that passivation takes up, in eV, with atoms exchanged with their elements and the Fermi level at mid-gap in Si", "methods_and_checks": ["Plane-wave PAW DFT, with waves that fade out about a cutoff of 510 eV and end at 561, the one k-point (¼, ¼, ¼) and 0.01 eV of Gaussian smearing. The meta-GGA r²SCAN and the screened hybrid HSE06 each relaxed all the atoms, at a fixed lattice. The learned potential PET-MAD proposed the forms. Each defect is in its lowest held charge, and a group such as OH is whole unless a note says otherwise. A layer's band edges are calculated apart, in the same functional on a k-mesh, and lined up by the potential at its inner atoms. They are the bulk material's, and lack a thin layer's confinement, though a monolayer's are those of the lone sheet. A crystal's have r²SCAN's shift from spin–orbit coupling, which nothing else has, and a glass's lie in the tails of its bands. Against 10 measured activation energies of H₂'s reaction with dangling bonds and of the H's loss, with zero-point terms, HSE06 was 0.35 eV off on average (16% of their size). That missed our marks, but beat predicting no change between like cases. The others' mean misses were: HISS 0.36 eV (17%), r²SCAN 0.39 eV (18%). At the Si and Ge of a channel, its barriers counted from H₂ in the gas were on average 0.33 eV too low (21%), and its energies to free an H atom 0.48 eV too high (18%). Some of the measured barriers count from H₂ dissolved in the oxide, which could move that first error by 0.1 eV (6%) either way. Those are all in Si, SiGe, SiC or SiO₂, and no other material's, passivant's or step's energy was checked. r²SCAN's anharmonic X–H stretches were on average 2.6% from 12 measured ones, some of them on free surfaces. That failed our check, as it did no better between like cases than predicting no change. Against 10 measured levels of dangling bonds at Si and SiC under SiO₂, HSE06 was 0.58 eV off on average (28% of the gap). That failed our check, as it did no better between like cases than predicting no change. On Si its +1/0 levels were on average 0.31 eV too low (28%), and its 0/−1 levels 0.13 eV too high (12%). On SiC those of a C adatom over a second-layer C, which may not be the measured centre, were 2.01 eV too high (62%). Against 46 measured levels of main-group defects in bulk crystals, placed in the middle of such stacks' channels, HSE06 gave a value for 43, and was 0.13 eV off on average (7% of the gap). That missed our marks, but beat predicting no change between like cases. Against 24 measured levels of transition metals placed likewise, HSE06 was 0.18 eV off on average (13% of the gap). That passed our check. Against 9 measured levels in insulators, which are less surely assigned, HSE06 gave a value for 7, and was 0.54 eV off on average (8% of the insulator's calculated gap), mostly too low. That missed our marks, but beat predicting no change between like cases. Against 36 measured valence offsets at insulators, HSE06 was 0.73 eV off on average (36% of their size), mostly too low. That missed our marks, but beat predicting no change between like cases. HSE06's isotropic hyperfine couplings were a median of 22% from 9 measured ones. That missed our marks, but beat predicting no change between like cases. For SiO₂ on Si(001), the HSE06 barrier for holes from Si into amorphous SiO₂, as a mean over its interfaces, is 0.74 eV (17%) under the median of 4 laboratories' measurements. For SiO₂ on Si(001), the HSE06 barrier for electrons from the valence edge of Si into amorphous SiO₂, as a mean over its interfaces, is 0.49 eV (12%) under the median of 2 laboratories' measurements."], "members": [{"member": "F", "note": "The stack was built round an H atom at this site, so a larger passivant may have less room than one that was there as the insulator grew.", "HSE06": -4.77, "HISS": -5.02, "r²SCAN": -4.82}, {"member": "H", "HSE06": -1.15, "HISS": -1.22, "r²SCAN": -1.09}, {"member": "N in place of the Si", "HSE06": -0.62, "HISS": -0.56, "r²SCAN": -0.7}], "agreement": {"margin": 0.05, "all methods": {"on_each_member's_sign": {"agree": 3, "disagree": 0}, "on_each_pair's_order": {"agree": 3, "disagree": 0}}, "HISS against HSE06": {"on_each_member's_sign": {"agree": 3, "disagree": 0}, "on_each_pair's_order": {"agree": 3, "disagree": 0}, "mean_difference": -0.0867, "mean_absolute_difference_as_percent_of_the_mean_size": 5.8, "mean_absolute_difference_in_changes_between_members_as_percent_of_their_mean_size": 7.5}, "r²SCAN against HSE06": {"on_each_member's_sign": {"agree": 3, "disagree": 0}, "on_each_pair's_order": {"agree": 3, "disagree": 0}, "mean_difference": -0.0233, "mean_absolute_difference_as_percent_of_the_mean_size": 2.9, "mean_absolute_difference_in_changes_between_members_as_percent_of_their_mean_size": 3.4}}}]}